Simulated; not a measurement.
{"formula": "Y4InSe3", "space_group": "Cmmm", "property": "optical response and colour of a metal", "method": {"name": "r²SCAN+rVV10", "program": "dft", "known_error": "In our tests on 21 metals, its reflectance near 633 nm missed the measured one by 4 percentage points in the median, but by 19 to 28 in copper, TiN and AuAl₂, and in an earlier test by 38 in VN."}, "notes": ["The spectrum is that of independent particles, without local fields or spin–orbit coupling. The free electrons' damping isn't calculated, but taken as 0.1 eV. The transitions between bands are smeared by 0.1 eV, and their lifetimes, which would smooth peaks and dips, are left out.", "A reflectance is a flat surface's at normal incidence, and the colour is that of its mirror reflection in daylight. They and ε are means over polarisations. The film is free-standing and has that mean ε, and the sunlight is AM1.5G. The sphere is far smaller than the wavelength, and a value for a range is a mean over photon energy.", "The lowest plasmon is taken as the first energy at which ε₁ rises through zero with an ε₂ under 2, or under 5 if that zero is sharp. The strongest peak of energy loss can lie far higher. Over 8 eV ε₁ often grazes zero, so the plasmon can be many eV wide, and another zero could have counted. Its energy hasn't been tested against measurement."], "caution": "The crystal's structure or ground state is in some doubt; see the notes after the results.", "structure": {"cell": {"a": 8.471, "b": 11.785, "c": 4.04}, "sites": [["In", "2a", 0, 0, 0], ["Y", "4h", 0.2568, 0, 0.5], ["Y", "4i", 0, 0.2499, 0], ["Se", "2b", 0.5, 0, 0], ["Se", "4f", 0.25, 0.25, 0.5]], "relaxed_in": "r²SCAN+rVV10", "starting_structure": "a guess, made by putting other elements into a known structure and scaling its cell"}, "values": {"unscreened_plasma_energy_of_free_electrons_eV": 3.38, "least_unscreened_plasma_energy_over_polarisations_eV": 3.07, "polarisation_of_plasmon_and_onset": "along b", "lowest_plasmon_eV": 12.05, "interband_onset_eV": null, "reflectance_percent": {"450 nm": 37, "550 nm": 39, "633 nm": 42, "650 nm": 42}, "permittivity_at_633_nm": {"ε1": 0.71, "ε2": 10}, "interband_ε2": {"0.5 eV": 28, "0.75 eV": 23, "1 eV": 20, "1.25 eV": 14, "1.5 eV": 11, "2 eV": 10, "3 eV": 6.2, "5 eV": 6.3}, "colour_CIELAB": {"L*": 69, "a*": 2, "b*": 3, "C*": 3}, "sunlight_absorbed_by_an_opaque_piece_percent": 54, "daylight_through_a_10_nm_film_percent": 43, "width_of_hyperbolic_range_eV": 0.0, "absorption_of_a_small_sphere_in_water_um2_per_um3": {"400 to 700 nm": 25, "700 to 1350 nm": 10}, "mean_interband_ε2_from_800_to_2500_nm": 18}, "ground_state": {"method": "r²SCAN+rVV10", "program": "dft", "energy_above_hull_meV_per_atom": 31, "magnetic_order": "none"}, "notes_on_the_results": {"notes": ["The free electrons' plasma energy is 3.38 eV (3.4 along a, 3.7 along b and 3.1 along c). The plasmon is given for light polarised along b, where the crystal conducts best. That polarisation's ε₁ first rises through zero at 1.23 eV, but with an ε₂ of 14 that is too damped to count as a plasmon. The lowest zero that is sharp, or has little loss, is the plasmon at 12.05 eV.", "Up to 8 eV, the mean ε₂ of the transitions between bands has a local peak of 7.1 at 6.7 eV. For light polarised along b, the ε₂ of the transitions between bands is already over 1 at 0.3 eV, the lowest energy that is looked at, so no onset is given. A clear window, in which it stays under 1 just above the plasmon, is looked for only where the plasmon lies under 5 eV.", "At 633 nm, by axis, ε is 1.8 + 9.6i along a, 1.2 + 13i along b and −0.89 + 8.9i along c. Depending on the polarisation, it reflects 38% along a, 44% along b and 42% along c, a contrast of 6 points.", "Between 0.5 and 5 eV, a small sphere of it in water absorbs with its most prominent peak at 3.53 eV, where its cross-section for each volume is 38 μm² per μm³ and ε is 0.65 + 5.3i for the polarisation that absorbs most. The sphere's plasmon needs ε₁ near −3.5 and a small ε₂.", "From 1.24 eV to 2.14 eV, ε₁ is negative for one polarisation and positive for another, and that is the widest of several such stretches. But to count as hyperbolic it has to be larger in size than ε₂ in both, and no such range is 0.05 eV wide. Within that stretch it comes nearest at 1.51 eV, where ε is −0.48 + 11i along a, 3.3 + 13i along b and −3.0 + 12i along c.", "The remaining notes are on the crystal's structure and ground state.", "The crystal lies 31 meV per atom above another structure of this formula, one from Alexandria in space group I4/mmm."]}, "run_times": {"this_property": ["r²SCAN+rVV10 single point with independent-particle optics (8 atoms, 300 k-points, 150-point k-mesh for the optics, 131 bands, k·p interpolation between the k-points): 89 s on 4 vCPUs (Intel Xeon)."]}}